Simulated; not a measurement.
{"material": "amorphous Hf₆₉La₁₇Al₁₄ oxynitride with 27% N", "family": "amorphous high-κ oxides", "design": {"base": "Hf", "second": "La", "second_percent": 17, "third": "Al", "third_percent": 14, "fourth": null, "fourth_percent": 0, "nitrogen": 27}, "nominal_atomic_percent": {"Al": 5.33, "Hf": 26.28, "La": 6.47, "N": 16.72, "O": 45.2}, "method": "One cell of this glass, which learned potentials quenched from the melt and DFT then relaxed. One cell's values scatter about the glass's. Springs kept the hot anions from pairing. So fast a quench leaves more disorder than a real glass has, and the composition may really crystallise or unmix. VASP then calculated the cells in r²SCAN+rVV10 at one k-point, without spin. A cell counts as relaxed if no force is over 0.15 eV/Å. A learned potential proposes how the ions follow a strain or a field, and directions in which it slides are pinned. That can leave one cell's modulus a fifth too high. The moduli are Voigt's averages, an upper bound. Neighbours are counted within 1.32 times the cation's usual distance to its three nearest anions, and their means are over the cations. The mean bond length averages each kind of bond's median. The formation energy is from the elements' crystals and molecules, whose runs had their own cutoff and k-meshes, with no correction. The electrons' responses are plain r²SCAN's. The spectrum is of independent electrons on a finer mesh, with the empty bands raised by HSE06's shift. Tauc's line is fitted where α is 30,000 to 200,000 per cm, and no gap is given where it ends well below the cells' lowest transitions. The index is at 633 nm, from ε∞ in a finite field, with that spectrum's dispersion.", "check_against_measurements": {"summary": "Against measurements on dense films and bulk glasses of oxides and oxynitrides, this method's mean error, and its root-mean-square error in a change, were: density 1% low and 5% (45 cases); Young's modulus 18% low and 21% (29 cases); index 1% high and 3% (34 cases); dielectric constant κ 3% low and 37% (76 cases); Tauc gap 13% low and 23% (31 cases, and 1 with no value). Over amorphous materials of all sorts, they were 1% high and 2% for 50 bond lengths, and 1% high and 13% for 53 coordination numbers. No formation energy or thermal conductivity was compared.", "properties": {"density": {"bar": "met", "least_change_taken_as_resolved": "12%"}, "Young's modulus": {"bar": "missed, with an error in a change of 21% (23% among films), against a bar of 11% and 64% for predicting no change", "least_change_taken_as_resolved": "26%"}, "refractive index": {"bar": "missed, with an error in a change of 4.1% among films, against a bar of 3.5% and 19% for predicting no change", "least_change_taken_as_resolved": "7%"}, "dielectric constant κ": {"bar": "missed, with an error in a change of 37% (45% among films), against a bar of 15% and 90% for predicting no change", "least_change_taken_as_resolved": "57%"}, "Tauc gap": {"bar": "missed, with an error in a change of 23%, against a bar of 9% and 39% for predicting no change", "least_change_taken_as_resolved": "26%"}, "mean bond length": {"bar": "missed, with an error in a change of 2.7% among films, against a bar of 2% and 22% for predicting no change", "least_change_taken_as_resolved": "4%"}, "mean coordination number": {"bar": "missed, with an error in a change of 13% (15% among films), against a bar of 10% and 69% for predicting no change", "least_change_taken_as_resolved": "17%"}}}, "atoms_in_the_cell": {"Al": 5, "Hf": 27, "La": 6, "N": 17, "O": 45}, "density_g_per_cm3": 8.443, "youngs_modulus_gpa": 153.198, "mean_coordination": 5.895, "mean_bond_length_angstrom": 2.18, "formation_energy_ev_per_atom": -3.115, "bulk_modulus_gpa": 132.172, "shear_modulus_gpa": 58.615, "failures": [], "structure_from_the_learned_potential": {"cubic_cell_side_angstrom": 11.002, "positions_angstrom": {"Al": [[4.124, 6.671, 0.655], [9.944, 7.675, 9.151], [6.506, 3.456, 6.008], [8.456, 8.44, 0.195], [5.63, 9.139, 10.739]], "Hf": [[0.766, 2.437, 4.409], [5.068, 1.206, 4.637], [10.766, 3.968, 7.827], [6.796, 7.068, 2.576], [10.456, 1.779, 1.002], [2.325, 6.691, 8.56], [6.556, 9.476, 5.099], [2.677, 1.66, 1.912], [5.804, 5.359, 8.861], [9.028, 5.262, 0.069], [8.382, 4.011, 3.237], [4.014, 10.0, 7.669], [8.1, 6.32, 5.818], [1.59, 1.338, 9.721], [11.0, 5.356, 4.939], [9.254, 10.871, 9.591], [9.947, 7.12, 2.544], [4.912, 7.105, 6.21], [7.812, 2.803, 9.05], [4.59, 1.144, 10.511], [0.887, 0.213, 6.686], [5.897, 3.786, 0.854], [10.919, 7.971, 6.482], [8.65, 0.981, 6.515], [7.164, 8.178, 8.537], [4.564, 9.679, 2.61], [3.984, 4.705, 3.394]], "La": [[10.119, 10.196, 3.772], [2.215, 7.744, 3.861], [3.129, 3.332, 7.138], [1.369, 4.958, 1.044], [1.288, 9.187, 0.269], [7.275, 0.566, 1.471]], "N": [[6.636, 6.504, 7.324], [0.601, 7.709, 8.481], [6.266, 3.622, 7.854], [9.773, 7.173, 4.698], [6.737, 7.497, 4.643], [8.336, 5.702, 2.068], [8.325, 8.431, 2.023], [7.509, 4.604, 4.995], [6.162, 10.785, 3.593], [7.433, 9.655, 10.247], [0.071, 0.338, 10.583], [5.335, 7.986, 1.331], [4.325, 2.574, 1.173], [10.237, 3.686, 3.969], [3.172, 5.99, 2.107], [0.776, 9.544, 5.565], [8.405, 6.975, 9.953]], "O": [[9.333, 0.738, 2.281], [6.328, 2.086, 10.494], [0.645, 5.986, 3.115], [2.365, 3.344, 3.227], [7.198, 2.805, 2.146], [5.903, 9.063, 7.024], [4.405, 8.741, 4.524], [2.751, 7.118, 10.494], [10.631, 6.476, 0.577], [0.834, 2.203, 8.084], [2.125, 1.505, 5.714], [2.755, 0.386, 0.248], [0.216, 8.69, 2.35], [3.919, 5.945, 4.926], [7.22, 4.44, 10.343], [1.331, 6.671, 5.887], [5.227, 10.584, 0.856], [0.776, 1.235, 2.706], [8.82, 1.575, 10.644], [9.051, 8.147, 7.585], [7.769, 0.821, 8.326], [10.455, 1.118, 5.38], [9.608, 4.1, 9.456], [7.004, 1.776, 5.538], [10.121, 10.927, 7.756], [4.083, 5.63, 7.741], [4.738, 10.277, 9.464], [9.984, 9.01, 10.377], [5.537, 7.673, 9.594], [9.984, 3.725, 1.135], [3.66, 0.573, 3.288], [3.441, 8.109, 7.319], [9.902, 5.51, 6.766], [2.741, 9.202, 2.09], [2.193, 10.76, 8.244], [5.75, 5.074, 2.486], [1.514, 4.848, 8.61], [4.813, 5.251, 10.752], [4.85, 3.222, 5.106], [1.374, 2.615, 0.377], [3.513, 2.072, 9.12], [8.359, 10.21, 5.487], [1.044, 3.899, 5.99], [4.647, 0.247, 6.253], [9.112, 2.801, 7.329]]}}, "structure_relaxed_by_dft": {"cubic_cell_side_angstrom": 10.988, "positions_angstrom": {"Al": [[4.126, 6.679, 0.631], [9.922, 7.652, 9.201], [6.513, 3.46, 5.985], [8.407, 8.427, 0.227], [5.613, 9.128, 10.723]], "Hf": [[0.78, 2.439, 4.395], [5.072, 1.228, 4.582], [10.764, 3.959, 7.832], [6.768, 7.05, 2.614], [10.439, 1.777, 0.986], [2.312, 6.696, 8.503], [6.495, 9.511, 5.131], [2.659, 1.652, 1.876], [5.816, 5.36, 8.866], [9.003, 5.257, 0.073], [8.398, 3.967, 3.202], [4.01, 9.988, 7.63], [8.083, 6.305, 5.826], [1.59, 1.313, 9.688], [0.015, 5.365, 4.971], [9.248, 10.832, 9.562], [9.938, 7.106, 2.555], [4.91, 7.086, 6.2], [7.819, 2.787, 9.042], [4.588, 1.126, 10.467], [0.899, 0.228, 6.663], [5.874, 3.768, 0.841], [10.882, 7.998, 6.516], [8.654, 0.985, 6.498], [7.147, 8.183, 8.536], [4.55, 9.672, 2.598], [3.976, 4.71, 3.39]], "La": [[10.069, 10.176, 3.76], [2.189, 7.777, 3.899], [3.132, 3.359, 7.131], [1.376, 4.952, 1.053], [1.273, 9.125, 0.255], [7.267, 0.545, 1.444]], "N": [[6.646, 6.503, 7.332], [0.594, 7.726, 8.519], [6.287, 3.624, 7.839], [9.771, 7.193, 4.719], [6.704, 7.507, 4.679], [8.331, 5.696, 2.078], [8.312, 8.424, 2.066], [7.516, 4.608, 4.957], [6.163, 10.774, 3.561], [7.41, 9.657, 10.253], [0.07, 0.312, 10.559], [5.35, 7.975, 1.33], [4.285, 2.577, 1.105], [10.245, 3.702, 4.003], [3.172, 5.995, 2.092], [0.788, 9.53, 5.546], [8.365, 6.958, 9.972]], "O": [[9.307, 0.773, 2.295], [6.324, 2.068, 10.478], [0.658, 6.0, 3.147], [2.374, 3.349, 3.194], [7.133, 2.779, 2.167], [5.877, 9.021, 7.049], [4.399, 8.727, 4.492], [2.759, 7.123, 10.449], [10.623, 6.468, 0.577], [0.834, 2.189, 8.048], [2.17, 1.504, 5.693], [2.748, 0.38, 0.218], [0.209, 8.683, 2.36], [3.877, 5.941, 4.925], [7.217, 4.412, 10.33], [1.329, 6.681, 5.982], [5.2, 10.569, 0.839], [0.766, 1.255, 2.682], [8.82, 1.558, 10.62], [9.037, 8.175, 7.645], [7.764, 0.812, 8.306], [10.454, 1.121, 5.362], [9.643, 4.081, 9.481], [7.016, 1.788, 5.508], [10.126, 10.905, 7.73], [4.1, 5.638, 7.73], [4.73, 10.234, 9.428], [9.947, 8.991, 10.411], [5.533, 7.642, 9.604], [9.91, 3.708, 1.197], [3.662, 0.584, 3.246], [3.427, 8.112, 7.285], [9.879, 5.497, 6.774], [2.739, 9.172, 2.072], [2.189, 10.734, 8.217], [5.734, 5.084, 2.471], [1.529, 4.838, 8.6], [4.814, 5.248, 10.741], [4.847, 3.239, 5.103], [1.344, 2.616, 0.339], [3.514, 2.026, 9.049], [8.331, 10.189, 5.504], [1.066, 3.901, 5.979], [4.744, 0.146, 6.149], [9.114, 2.796, 7.333]]}}, "run_times": ["melt and quench on the learned potential PET-MAD-S 1.6 (with VASP's single points, to correct its pressure), 6 runs (97 to 102 atoms): 6,391 to 7,101 s each on 4 vCPUs (AMD EPYC).", "r²SCAN+rVV10 relaxation in VASP, 6 runs (97 to 102 atoms): 610 to 4,724 s each on 16 vCPUs (AMD EPYC, Intel Xeon).", "r²SCAN response to a field in VASP, 4 runs (97 to 102 atoms): 1,255 to 3,319 s each on 16 vCPUs (AMD EPYC, Intel Xeon).", "r²SCAN+rVV10 force constants in VASP, 4 runs (97 to 102 atoms): 788 to 1,340 s each on 16 vCPUs (AMD EPYC, Intel Xeon).", "r²SCAN+rVV10 elastic constants in VASP, 6 runs (97 to 102 atoms): 1,219 to 5,715 s each on 16 vCPUs (AMD EPYC, Intel Xeon).", "HSE06 levels in VASP, 4 runs (97 to 102 atoms): 257 to 1,133 s each on 16 vCPUs (AMD EPYC).", "r²SCAN optical spectrum in VASP, 4 runs (97 to 102 atoms): 1,088 to 1,306 s each on 16 vCPUs (AMD EPYC)."]}